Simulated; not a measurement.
{"property": "formation energy and charge levels of a defect in a 2D semiconductor or insulator", "host": "monolayer SnSe (puckered)", "formula": "SnSe", "defect": "an adatom of F", "symbol": "F_ad", "series": ["Adatoms on monolayer SnSe, with what is put in changing", "Monolayers with F as an adatom, with the host changing"], "method": "Plane-wave PAW DFT in our DFT code, on a free-standing monolayer that repeats only in its plane, with no symmetry and no vibrations. r²SCAN+rVV10 made 92 rough relaxations in a cell of 48 sites at one k-point, from different sites, remade bonds, random moves and net spins, and from the lowest neutral shapes among 120 relaxations in the learned potential PET-MAD and in another. r²SCAN+rVV10 relaxed the lowest few at each charge in the main cell of 100 sites at Γ, and HSE06, which has no dispersion here, relaxed the lowest few of those, and each charge's shape at the next. r²SCAN+rVV10 also tried HSE06's lowest. rev-vdW-DF2 relaxed only r²SCAN+rVV10's lowest, or failing that HSE06's. Each of these three functionals has its own lattice, which is held. Forces were brought under 0.025 eV/Å. The charges from −2 to +2 were tried. The screened hybrid is a single point on HSE06's structure. It is r²SCAN with a share of exact exchange that follows the sheet's calculated screening, from 7% at short range to 100% at long range. Spin–orbit coupling is only in the values that name it, which are single points with any moment along the normal. Each listed charge's lowest state in the main cell was tested by our DFT code's search for lower electronic states. A charged cell is corrected to a lone defect by our own form of the dielectric-slab correction (after Komsa and others, Phys. Rev. X 4, 031044), with r²SCAN+rVV10's static polarisabilities and the far atoms' potentials. The large cell has 196 sites.", "lab_check_and_known_error": "This kind missed its lab check for levels, sites and ionisation energies, and passed it for the type of doping. The levels were measured by tunnelling in Mo and W dichalcogenides on substrates, while these sheets are free, and are themselves uncertain by 0.1 to 0.35 eV. With spin–orbit shifts added, HSE06's one-electron levels missed 21 measured depths by 0.30 eV on average (14% of the gap, against a mark of 10%), mostly by being shallower, and ordered 87% of clearly different pairs rightly. Its charge transition levels missed 12 by 0.29 eV (15%), the screened hybrid's by 0.27 (14%), and both ordered only 55% rightly. HSE06 had the measured type of doping in 24 of 26 cases, and the site, shape or spin in 10 of 14, some of them measured on thicker crystals, and two hosts' ionisation energies missed by 3% on average. Before doubtful measurements were set aside those were 25 of 29, 10 of 15 and, for three hosts, 6%. No formation energy was checked against a measurement. In r²SCAN+rVV10, and mostly in Mo and W dichalcogenides, a cell about twice as large moved formation energies and levels by 0.02 eV on average (under 1% of the mean energy or gap), though a shallow carrier's can move by 0.2. In that functional VASP repeated 49 formation energies to 0.02 eV on average (0.7% of their mean size), and 99 levels to under 0.01 eV (0.3% of the gap). In 59 cases from across this kind, a search with three times the starts found an HSE06 state that was over 0.1 eV lower (4% of a typical gap) at 10 of 195 charges, by up to 0.85 eV, though at none in a Mo or W dichalcogenide.", "definitions": "A defect counts as named while its guests stay near their sites and no other atom leaves its own by most of a bond. Other defects of the same atoms, such as swaps, weren't searched in full. Charge transition levels are thermodynamic, between the lowest shapes and spins found at each charge, and include the weakly screened energy of charging a sheet in vacuum. Of the band gaps, only the screened hybrid's and G₀W₀'s have that energy too, so a level just beyond another method's edge (a negative depth) can be inside a free sheet's gap. The screened hybrid's depths can be a few tenths of an eV too large, as its gap is mostly wider than G₀W₀'s and lacks spin–orbit coupling. A substrate or a dielectric would narrow the gap, and make donors and acceptors shallower. A carrier spreads over the cell if its mean weight on the outer half of the atoms is over 60% of that on all. A charge that is only such a carrier isn't counted, and a method that doesn't hold a charge has no value for its levels. A defect that is positive at mid-gap acts as a donor, and one that is negative as an acceptor, while a neutral one may still be a deep trap. There two charges are given where a level lies within 0.1 eV, and a neutral defect's spread carrier counts as given up. The screening length is 2π times the in-plane polarisability. One-electron levels are Kohn–Sham eigenvalues above that method's valence band, aligned by the far atoms with no charge correction. They're among the ten bands on either side of the last filled one, less those that spread over the cell. Without spin or spin–orbit coupling each holds two electrons. HSE06's solid reservoirs have r²SCAN+rVV10's cells, which are scaled to its own minimum unless they hold layers, chains or molecules. In a limit that is rich in one of the host's elements, the monolayer sets the other's, and no further compound is considered. A method in which the monolayer is unstable against its elements has no such limits. Heights count from the bent sheet, and nearest atoms are in Å from the defect's middle, with z along the normal. Moments are Hirshfeld's. A small v is a vacancy.", "notes": ["F_ad(+1) is counted, in r²SCAN+rVV10 and the runs that start from it, with another shape. There: One F lies 1.61 Å beyond the sheet's outer plane of atoms, in line with a site of Se on the sheet's far side along the normal, with 1 Sn at 1.94 Å. Of the host's atoms, these have drawn together: Se–Sn from 3.36 to 2.83 Å. Of the host's atoms, these have drawn apart: Se–Sn from 2.81 to 3.31 Å. The sheet bends by 0.3 Å across the cell.", "F_ad(0) ended with another shape in rev-vdW-DF2 than it started with.", "F_ad(-1) is counted, in r²SCAN+rVV10 and the runs that start from it, with another shape. There: One F lies 2.32 Å beyond the sheet's outer plane of atoms, leaning from its nearest atom, with 1 Sn at 1.99 Å. Of the host's atoms, these have drawn apart: Se–Sn from 2.69 to 3.56 Å.", "F_ad(-1) ended with another shape in rev-vdW-DF2 than it started with.", "At the charge +2, r²SCAN+rVV10 didn't hold a further hole at the defect.", "At the charge -2, r²SCAN+rVV10 didn't hold a further electron at the defect."], "host_values": {"lattice_constants_Å": {"HSE06": [4.196, 4.51], "r²SCAN+rVV10": [4.168, 4.492], "rev-vdW-DF2": [4.267, 4.393]}, "bonds_in_HSE06_Å": {"Sn–Se": [2.69, 2.82]}, "band_gap_eV": {"HSE06": 1.6, "screened hybrid": 2.19, "r²SCAN+rVV10": 1.39, "rev-vdW-DF2": 1.01, "r²SCAN+rVV10 with spin–orbit coupling": 1.3, "G₀W₀ from r²SCAN, on HSE06's structure": 2.22}, "valence_band_from_the_vacuum_eV": {"HSE06": -4.77, "screened hybrid": -5.08, "r²SCAN+rVV10": -4.65, "rev-vdW-DF2": -4.53, "r²SCAN+rVV10 with spin–orbit coupling": -4.64}, "static_screening_length_in_r²SCAN+rVV10_Å": 116.7, "carriers_trapped_by_the_perfect_sheet": {"about": "In the same cells and methods, the sheet with no defect was searched for a pair of holes or of electrons that traps itself, from joined atoms and broken bonds, and in HSE06 for a single carrier, from a few distortions. A positive depth means that they are lower trapped than in the band, and a negative one that the state is metastable. No barrier to trapping was calculated, and none of this was checked against a measurement.", "states": [{"carriers": "two electrons", "structure_in_HSE06": "Of the host's atoms, these have drawn together: Se–Sn from 3.37 to 2.87 Å, Se–Sn from 3.37 to 2.95 Å and Sn–Sn from 4.20 to 3.13 Å. Of the host's atoms, these have drawn apart: Se–Sn from 2.82 to 3.43 Å (×2). The sheet bends by 0.4 Å across the cell.", "transition": "(0/-2)", "below_the_conduction_band_eV": {"HSE06": -0.22, "screened hybrid": 0.1, "r²SCAN+rVV10": -0.31}}]}, "formation_energy_eV_per_formula_unit": {"HSE06": -0.79, "r²SCAN+rVV10": -0.65, "rev-vdW-DF2": -0.69}}, "formation_energy_when_neutral_eV": {"caution": "Some of these results are doubtful; see the notes after them.", "from F₂ gas": {"HSE06": -2.27, "r²SCAN+rVV10": -2.55, "rev-vdW-DF2": -2.57, "r²SCAN+rVV10 in the large cell": -2.52}, "notes_on_the_results": {"caution": ["In rev-vdW-DF2 a carrier spreads over the cell, unlike in HSE06."]}}, "energy_released_as_the_free_neutral_atom_joins_the_sheet_eV": {"HSE06": 3.04, "r²SCAN+rVV10": 3.41, "rev-vdW-DF2": 3.75, "r²SCAN+rVV10 in the large cell": 3.38}, "charge_with_the_Fermi_level_at_mid_gap": {"HSE06": "-1", "screened hybrid": "-1", "r²SCAN+rVV10": "-1", "rev-vdW-DF2": "-1"}, "charges_stable_within_the_gap": {"HSE06": [1, -1], "screened hybrid": [1, -1]}, "charge_transition_levels": [{"transition": "(+1/0)", "caution": "Some of these results are doubtful; see the notes after them.", "from_the_vacuum_eV": {"HSE06": -4.17, "screened hybrid": -4.25, "r²SCAN+rVV10": -4.32, "rev-vdW-DF2": -4.55, "r²SCAN+rVV10 with spin–orbit coupling": -4.33, "r²SCAN+rVV10 in the large cell": -4.32}, "above_the_valence_band_eV": {"HSE06": 0.6, "screened hybrid": 0.83, "r²SCAN+rVV10": 0.33, "rev-vdW-DF2": -0.02, "r²SCAN+rVV10 with spin–orbit coupling": 0.32, "r²SCAN+rVV10 in the large cell": 0.33}, "below_the_conduction_band_eV": {"HSE06": 1.0, "screened hybrid": 1.36, "r²SCAN+rVV10": 1.05, "rev-vdW-DF2": 1.03, "r²SCAN+rVV10 with spin–orbit coupling": 0.98, "r²SCAN+rVV10 in the large cell": 1.05}, "notes_on_the_results": {"caution": ["In rev-vdW-DF2 a carrier spreads over the cell, unlike in HSE06. At the charge +1, r²SCAN+rVV10 has another shape or spin than HSE06, and rev-vdW-DF2 starts from that. In HSE06 the charge 0 is never the lowest (negative U)."]}}, {"transition": "(0/-1)", "caution": "Some of these results are doubtful; see the notes after them.", "from_the_vacuum_eV": {"HSE06": -4.41, "screened hybrid": -4.41, "r²SCAN+rVV10": -4.33, "rev-vdW-DF2": -4.31, "r²SCAN+rVV10 with spin–orbit coupling": -4.33, "r²SCAN+rVV10 in the large cell": -4.36}, "above_the_valence_band_eV": {"HSE06": 0.36, "screened hybrid": 0.67, "r²SCAN+rVV10": 0.33, "rev-vdW-DF2": 0.22, "r²SCAN+rVV10 with spin–orbit coupling": 0.31, "r²SCAN+rVV10 in the large cell": 0.29}, "below_the_conduction_band_eV": {"HSE06": 1.24, "screened hybrid": 1.52, "r²SCAN+rVV10": 1.06, "rev-vdW-DF2": 0.79, "r²SCAN+rVV10 with spin–orbit coupling": 0.99, "r²SCAN+rVV10 in the large cell": 1.09}, "notes_on_the_results": {"caution": ["In rev-vdW-DF2 a carrier spreads over the cell, unlike in HSE06. At the charge -1, r²SCAN+rVV10 has another shape or spin than HSE06, and rev-vdW-DF2 starts from that. In HSE06 the charge 0 is never the lowest (negative U)."]}}, {"transition": "(+1/-1)", "from_the_vacuum_eV": {"HSE06": -4.29, "screened hybrid": -4.33, "r²SCAN+rVV10": -4.32, "rev-vdW-DF2": -4.43, "r²SCAN+rVV10 with spin–orbit coupling": -4.33, "r²SCAN+rVV10 in the large cell": -4.34}, "above_the_valence_band_eV": {"HSE06": 0.48, "screened hybrid": 0.75, "r²SCAN+rVV10": 0.33, "rev-vdW-DF2": 0.1, "r²SCAN+rVV10 with spin–orbit coupling": 0.32, "r²SCAN+rVV10 in the large cell": 0.31}, "below_the_conduction_band_eV": {"HSE06": 1.12, "screened hybrid": 1.44, "r²SCAN+rVV10": 1.06, "rev-vdW-DF2": 0.91, "r²SCAN+rVV10 with spin–orbit coupling": 0.99, "r²SCAN+rVV10 in the large cell": 1.07}, "notes_on_the_results": {"caution": ["At the charge +1, r²SCAN+rVV10 has another shape or spin than HSE06, and rev-vdW-DF2 starts from that. At the charge -1, r²SCAN+rVV10 has another shape or spin than HSE06, and rev-vdW-DF2 starts from that."]}}], "agreement_of_the_methods": "HSE06, r²SCAN+rVV10 and rev-vdW-DF2 agree on the sign of the formation energy from the elements, and span 0.30 eV, or 12% of the largest. HSE06, screened hybrid, r²SCAN+rVV10 and rev-vdW-DF2 agree on its charge at mid-gap. From the vacuum, the 4 functionals' (+1/0) levels span 0.38 eV, or 24% of HSE06's gap. From the vacuum, the 4 functionals' (0/-1) levels span 0.10 eV, or 6% of HSE06's gap. From the vacuum, the 4 functionals' (+1/-1) levels span 0.14 eV, or 9% of HSE06's gap.", "states": [{"charge": 1, "method": "HSE06", "net_spin_μB": 0, "structure": "One F lies 1.28 Å beyond the sheet's outer plane of atoms, in line with a site of Se on the sheet's far side along the normal, with 1 Sn at 1.92 Å.", "Bader_charges_e": ["F -0.73"], "one_electron_levels_in_the_gap_eV": {"HSE06": [], "r²SCAN+rVV10 with spin–orbit coupling": ["0.90 (×2): empty"]}, "charge_correction_eV": 0.41, "nearest_atoms": ["F 0.00 0.00 2.66", "Sn 0.00 -1.06 1.06", "Se 2.13 2.08 1.17", "Se -2.13 2.08 1.17", "Se 2.11 -2.45 1.27", "Se -2.12 -2.45 1.27", "Se 0.00 -0.07 -1.26", "Sn 0.00 3.91 1.43"], "next_states_found": [{"higher_by_eV": {"HSE06": 0.09}, "net_spin_μB": 0, "structure": "One F lies 1.56 Å beyond the sheet's outer plane of atoms, in line with a site of Se on the sheet's far side along the normal, with 1 Sn at 1.93 Å. Of the host's atoms, these have drawn together: Se–Sn from 3.37 to 2.80 Å. Of the host's atoms, these have drawn apart: Se–Sn from 2.82 to 3.47 Å. The sheet bends by 0.2 Å across the cell."}]}, {"charge": 0, "method": "HSE06", "net_spin_μB": 1, "structure": "One F lies 1.91 Å beyond the sheet's outer plane of atoms, in line with a site of Sn along the normal, with 1 Sn at 1.97 Å. The sheet bends by 0.1 Å across the cell.", "largest_moments_μB": ["Sn 0.24", "Se 0.21", "Se 0.08", "Se 0.07", "F 0.07"], "Bader_charges_e": ["F -0.75"], "one_electron_levels_in_the_gap_eV": {"HSE06": ["0.18: up, filled, 59% on Se, 38% on Sn", "0.79: down, empty, 53% on Se, 41% on Sn, 6% on F"], "r²SCAN+rVV10 with spin–orbit coupling": ["0.22: filled", "0.50: empty"]}, "nearest_atoms": ["F 0.00 0.00 3.21", "Sn 0.00 -0.19 1.25", "Se 2.04 -2.02 1.21", "Se -2.05 -2.02 1.21", "Se 2.02 2.30 1.05", "Se -2.03 2.30 1.05"], "next_states_found": [{"higher_by_eV": {"HSE06": 0.08}, "net_spin_μB": 1, "structure": "One F lies 2.37 Å beyond the sheet's outer plane of atoms, leaning from its nearest atom, with 1 Sn at 1.98 Å. Of the host's atoms, these have drawn apart: Se–Sn from 2.69 to 3.56 Å. The sheet bends by 0.2 Å across the cell."}]}, {"charge": -1, "method": "HSE06", "net_spin_μB": 0, "structure": "One F lies 2.38 Å beyond the sheet's outer plane of atoms, leaning from its nearest atom, with 1 Sn at 1.99 Å. Of the host's atoms, these have drawn apart: Se–Sn from 2.69 to 3.54 Å.", "Bader_charges_e": ["F -0.79"], "one_electron_levels_in_the_gap_eV": {"HSE06": [], "r²SCAN+rVV10 with spin–orbit coupling": []}, "charge_correction_eV": 0.53, "nearest_atoms": ["F 0.00 0.00 3.88", "Sn 0.01 0.70 2.01", "Se -2.12 -1.06 1.36", "Se 2.14 -1.06 1.36", "Sn 0.01 -3.60 1.49"]}], "lowest_neutral_shapes_of_the_search": [{"method": "r²SCAN+rVV10, roughly, in the small cell", "above_the_lowest_eV": 0.0, "net_spin_μB": 1, "structure": "One F lies 1.88 Å beyond the sheet's outer plane of atoms, in line with a site of Sn along the normal, with 1 Sn at 1.97 Å."}, {"method": "r²SCAN+rVV10, roughly, in the small cell", "above_the_lowest_eV": 0.24, "net_spin_μB": 1, "structure": "One F lies 2.34 Å beyond the sheet's outer plane of atoms, leaning from its nearest atom, with 1 Sn at 1.98 Å. Of the host's atoms, these have drawn apart: Se–Sn from 2.69 to 3.63 Å."}, {"method": "r²SCAN+rVV10, roughly, in the small cell", "above_the_lowest_eV": 0.24, "net_spin_μB": 1, "structure": "One F lies 2.26 Å beyond the sheet's outer plane of atoms, leaning from its nearest atom, with 1 Sn at 1.97 Å. Of the host's atoms, these have drawn apart: Se–Sn from 2.69 to 3.50 Å."}, {"method": "r²SCAN+rVV10, roughly, in the small cell", "above_the_lowest_eV": 0.42, "net_spin_μB": 1, "structure": "One F lies 1.16 Å beyond the sheet's outer plane of atoms, bridging two atoms, with 2 Sn at 2.16 and 2.23 Å. Of the host's atoms, these have drawn together: Se–Sn from 3.36 to 2.92 Å and Se–Sn from 3.36 to 2.93 Å. The sheet bends by 0.3 Å across the cell."}], "run_times": ["r²SCAN+rVV10 single point in our DFT code (48 atoms): 23 s on 4 vCPUs (AMD EPYC).", "r²SCAN+rVV10 rough relaxations of the search, up to eight in turn, in our DFT code, 16 runs (49 atoms): 246 to 5,927 s each on 4 vCPUs (AMD EPYC, Intel Xeon).", "relaxations with a learned potential, and not DFT (49 atoms): 8 s on one shared H100.", "relaxations with the learned potential PET-MAD, and not DFT (49 atoms): 132 s on 16 vCPUs (Intel Xeon).", "r²SCAN+rVV10 single point in our DFT code, 5 runs (100 to 101 atoms): 50 to 207 s each on 16 vCPUs (AMD EPYC, AMD EPYC 9755, Intel Xeon).", "r²SCAN+rVV10 relaxation in our DFT code, 11 runs (101 atoms): 119 to 1,190 s each on 16 vCPUs (AMD EPYC, Intel Xeon).", "HSE06 single point in our DFT code (100 atoms): 19 s on one H200.", "HSE06 relaxation in our DFT code, 11 runs (101 atoms): 18 to 51 s each on one H100.", "r²SCAN+rVV10 rough relaxations of the search, up to eight in turn, in our DFT code, in which at least one calculation stopped for want of memory (49 atoms): 8,259 s on 4 vCPUs (Intel Xeon).", "r²SCAN+rVV10 rough relaxations of the search, up to eight in turn, in our DFT code (49 atoms): 557 s on 16 vCPUs (Intel Xeon).", "HSE06 search for a lower electronic state in our DFT code, 5 runs (101 atoms): 49 to 67 s each on one H100.", "r²SCAN+rVV10 search for a lower electronic state in our DFT code, 5 runs (101 atoms): 189 to 936 s each on 16 vCPUs (AMD EPYC, Intel Xeon).", "screened hybrid single point in our DFT code (100 atoms): 42 s on one H200.", "screened hybrid single point with a search for a lower electronic state in our DFT code, 3 runs (101 atoms): 68 to 152 s each on one H100.", "rev-vdW-DF2 single point in our DFT code (100 atoms): 72 s on 16 vCPUs (Intel Xeon).", "rev-vdW-DF2 relaxation with a search for a lower electronic state in our DFT code, 3 runs (101 atoms): 224 to 2,545 s each on 16 vCPUs (Intel Xeon).", "r²SCAN+rVV10 spin–orbit single point in our DFT code (100 atoms): 14 s on one H200.", "r²SCAN+rVV10 spin–orbit single point with a search for a lower electronic state in our DFT code, 3 runs (101 atoms): 16 to 44 s each on one H100.", "r²SCAN+rVV10 single point in our DFT code (196 atoms): 14 s on one H200.", "r²SCAN+rVV10 relaxation in our DFT code, 3 runs (197 atoms): 24 to 46 s each on one H100."]}